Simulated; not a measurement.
{"formula": "Zr3SnP", "space_group": "Cmcm", "property": "Bader charges", "method": {"name": "r²SCAN, with Bader's analysis of the density", "program": "our DFT code", "known_error": "In our tests on over 100 crystals, our DFT code's and VASP's mean charges of an element differed by 0.01 e in the median, and by about 0.3 e at most, in perchlorates, where our DFT code's match a calculation with all the electrons."}, "notes": ["Sites are numbered by element in the order of the structure's list, and are given only where an element's atoms differ by 0.05 e or more.", "A Bader charge is not an oxidation state: in a salt it's usually smaller, and in an alloy it also counts how the atoms share the space.", "Our own script averages the atoms' charges, and gives any maximum of the density on a bond between two like atoms of a non-metal or metalloid to those atoms.", "Electrons between the atoms, as in an electride, count as an atom's unless the density has a maximum there.", "The values leave out spin–orbit coupling."], "values": {"mean_charges_e": {"Zr": 1.25, "Sn": -1.69, "P": -2.06}, "charges_of_unlike_sites_e": {"Zr1": 1.29, "Zr2": 1.23}, "mean_basin_volumes_Å3": {"Zr": 17.4, "Sn": 31.8, "P": 23.4}}, "structure": {"cell": {"a": 3.824, "b": 11.635, "c": 9.661}, "sites": [["Zr", "4c", 0, 0.0543, 0.25], ["Zr", "8f", 0, 0.3608, 0.055], ["Sn", "4c", 0, 0.7471, 0.25], ["P", "4a", 0, 0, 0]], "relaxed_in": "r²SCAN", "starting_structure": "a calculated one from the Open Quantum Materials Database"}, "ground_state": {"method": "r²SCAN", "program": "our DFT code", "energy_above_hull_meV_per_atom": 69, "magnetic_order": "none"}, "run_times": {"this_property": ["Our DFT code, r²SCAN single point with Bader charges (10 atoms, 432 k-points): 49 s on 4 vCPUs (Intel Xeon)."]}}